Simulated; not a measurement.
{"material": "amorphous SiO₂/largely crystalline HfO₂ with an oxide layer of 50% In and 50% Sr", "family": "dipole layers between amorphous silica and largely crystalline hafnia", "design": {"dopant": "Sr", "codopant": "In", "share": 50}, "added_cations_1e14_per_cm2": {"In": 3.63, "Sr": 3.63}, "method": "Learned potentials made this structure. NEP89 quenched the two films, and PET-MAD relaxed them, and then, with every mass set to 25 u, melted the middle of the stack at 5000 K, held it at 3200 K for 4.5 ps, cooled it to 1400 K in 9 ps and then to 100 K, and relaxed it. r²SCAN at 500 eV (PAW, Γ point, dipole correction) then relaxed it for up to 12 steps, towards 0.12 eV/Å. Atoms tagged 0 stayed where the potentials put them, and those tagged 2 moved as one body. The undoped stacks' and crystalline oxides' values were calculated beforehand in the DFT code, with the same PAW files. A threshold shift is the vacuum step of a blank, which is the same stack with a layer of HfO₂, less this stack's.", "check_against_measurements": "This method missed its check: for six elements, differences between mean shifts were 0.32 V off, where 0.25 was allowed and predicting no change gives 0.44. That supports a large change's direction, and not its size. The other quantities are unchecked. No measured shift was compared for In. Measured with Sr alone, in other stacks: the most negative of five caps of unknown dose (Kirsch et al., Applied Physics Letters, 2008), whose shifts were 0.25 to 0.6 V in size (Sivasubramani et al., VLSI Symposium 2007).", "limits": "There is no silicon channel, gate metal or fixed charge, and the layer was put at the interface by hand. The potentials have no explicit long-range electrostatics. PET-MAD's energies favour large dipoles more than r²SCAN's do, so it probably exaggerates differences between layers. The slab's free faces can set its gap. The melt's height is fixed by an assumed volume for each oxide, which the added thickness mostly repeats.", "note": "This is one small glass. Its step scatters from glass to glass by 0.6 to 1.2 V, depending on the layer, so only the mean of many is a prediction. A state's shares are as the DFT code divides it among the atoms, and another division would give other shares.", "zero_of_the_shifts": "The blank only adds HfO₂ to HfO₂, which should shift nothing, yet its vacuum step lies 0.26 ± 0.05 V from that of the stack with no layer, for an unknown cause. So the zero of these shifts is unsure by about that much, and those from the blank were mostly more negative than the measured ones.", "threshold_shift_of_all_cells_V": {"mean": -0.814, "standard_error": 0.07, "cells": 127, "mean_from_the_stack_with_no_layer": -0.549}, "r2SCAN": {"vacuum_step_hafnia_less_silica_eV": -0.088, "slab_gap_eV": 2.66, "highest_filled_state_shares": {"O": 0.95, "Si": 0.0, "Hf": 0.05, "Sr": 0.0, "In": 0.0}, "lowest_empty_state_shares": {"O": 0.54, "Si": 0.02, "Hf": 0.05, "Sr": 0.05, "In": 0.34}, "threshold_shift_V": -0.686, "largest_force_left_eV_per_angstrom": 0.096, "dopants": {"In": {"effective_coordination_number": 4.23, "oxygen_bond_angstrom": 2.09, "share_of_its_oxygens_on_Si": 0.33, "share_of_its_oxygens_on_Hf": 0.6}, "Sr": {"effective_coordination_number": 5.71, "oxygen_bond_angstrom": 2.559, "share_of_its_oxygens_on_Si": 0.52, "share_of_its_oxygens_on_Hf": 0.52}}, "Si_O_Si_bridges": 41, "oxygens_on_one_Si": 14, "O_O_bonds": 0}, "structure_from_the_learned_potentials": {"cell_angstrom": [10.5, 10.5, 29.0], "elements": "O O O O O O Si O O O O Si O Si O O O O O O Si Si O O O Si O O Si Si O O Si O O O Si Si O O O Si O Si O Si O O O O O Si Si Si O O Si Si O Si O Si O Si O O O Si O O O Si O O O Hf O O O Hf Hf Hf O O O Hf Hf O O O O O O O O O O O Hf O O Hf O Hf O Hf O O Hf Hf O O Hf O O Hf Hf Hf O O O O O Hf Hf Hf O O O O O O Hf O O O Hf Hf O O Hf Hf O O O O Sr O O In O O O Sr O Sr O Sr In In O In", "tags": "100011010110110101000100011010111101001101001011100110001101101100100010121122221211212212122221111112212112212121122112222121111212211211122212111111111111111111", "positions_angstrom": [[0.37, 5.017, 13.44], [0.661, 9.747, 8.204], [6.392, 0.08, 5.939], [7.056, 6.276, 7.828], [7.915, 10.396, 10.486], [6.646, 4.419, 9.76], [3.548, 4.322, 8.45], [6.624, 0.524, 13.34], [1.014, 5.761, 5.581], [1.747, 9.206, 10.631], [4.404, 6.774, 11.652], [2.032, 4.522, 5.88], [1.68, 7.424, 12.542], [6.502, 9.788, 9.894], [0.21, 8.219, 6.086], [8.71, 2.178, 9.507], [8.786, 9.761, 6.928], [3.599, 5.315, 9.71], [6.623, 9.384, 8.353], [3.448, 2.837, 9.098], [7.683, 5.137, 8.759], [5.131, 8.176, 11.986], [4.848, 4.446, 7.481], [6.923, 8.059, 6.003], [3.56, 4.6, 5.228], [10.297, 6.233, 9.602], [5.058, 4.184, 11.736], [0.083, 6.417, 7.992], [1.555, 10.278, 9.467], [8.781, 2.547, 7.953], [6.236, 8.428, 10.775], [2.703, 4.873, 12.245], [0.774, 8.354, 11.607], [4.164, 9.417, 12.221], [0.452, 0.403, 5.825], [0.951, 3.049, 11.888], [10.4, 6.648, 6.382], [6.131, 1.59, 6.506], [0.648, 5.197, 10.555], [9.106, 6.358, 14.778], [1.228, 3.154, 5.431], [1.102, 4.633, 12.028], [7.602, 1.926, 7.065], [0.953, 1.858, 6.392], [10.372, 7.576, 10.463], [5.069, 4.354, 5.874], [8.734, 5.837, 9.782], [6.011, 7.917, 13.323], [6.966, 2.371, 11.42], [2.431, 1.623, 7.001], [10.278, 2.245, 7.446], [0.525, 1.523, 11.727], [8.208, 1.434, 10.832], [3.51, 1.493, 8.193], [5.62, 2.829, 5.554], [5.017, 1.381, 7.659], [5.956, 2.044, 16.538], [6.649, 4.015, 11.344], [8.871, 6.285, 5.896], [3.946, 5.299, 11.287], [0.813, 1.037, 10.207], [7.275, 6.494, 6.237], [7.599, 4.715, 12.386], [0.062, 5.645, 14.97], [2.263, 4.556, 7.492], [8.531, 4.134, 7.821], [5.441, 0.45, 10.116], [10.399, 9.663, 6.758], [6.222, 5.468, 5.482], [3.064, 0.186, 9.003], [10.048, 9.018, 12.419], [7.186, 9.444, 6.818], [5.805, 10.454, 18.723], [3.979, 10.22, 23.76], [1.169, 0.654, 12.903], [9.385, 2.303, 19.626], [9.216, 2.573, 21.758], [7.476, 7.78, 23.714], [7.482, 10.222, 23.763], [5.727, 3.821, 23.342], [7.72, 0.071, 17.873], [7.478, 1.162, 22.237], [6.553, 0.538, 16.081], [7.558, 1.43, 20.065], [3.977, 2.527, 23.71], [2.631, 0.556, 14.359], [3.982, 6.407, 22.236], [9.229, 0.043, 21.949], [3.799, 1.224, 20.113], [3.976, 4.97, 23.768], [10.472, 4.52, 16.165], [2.222, 2.567, 21.757], [0.482, 4.967, 23.772], [9.224, 7.821, 21.757], [5.731, 0.044, 21.945], [7.058, 2.218, 17.742], [0.516, 9.044, 19.497], [9.834, 1.345, 15.253], [0.575, 1.859, 16.811], [9.009, 9.275, 16.9], [3.588, 9.058, 19.556], [5.731, 9.072, 23.335], [5.724, 2.57, 21.754], [5.504, 2.029, 19.319], [7.477, 4.972, 23.772], [10.293, 5.075, 18.294], [7.66, 6.541, 20.166], [0.472, 2.525, 23.713], [9.226, 3.822, 23.347], [6.862, 5.352, 18.821], [5.73, 5.291, 21.953], [5.366, 6.998, 18.716], [7.479, 6.41, 22.242], [0.513, 3.204, 18.388], [3.87, 6.324, 15.185], [2.232, 9.069, 23.335], [0.482, 6.404, 22.24], [6.121, 9.59, 14.595], [8.161, 8.875, 14.481], [2.238, 7.816, 21.75], [7.471, 2.528, 23.715], [3.986, 7.778, 23.708], [9.23, 5.294, 21.96], [2.133, 10.485, 19.623], [3.978, 1.158, 22.235], [9.408, 7.914, 19.681], [1.336, 9.484, 14.928], [5.567, 4.032, 19.296], [9.439, 1.146, 18.003], [0.487, 7.775, 23.707], [4.6, 2.093, 17.407], [2.23, 5.289, 21.95], [9.23, 9.073, 23.34], [1.662, 0.435, 17.723], [5.987, 3.054, 15.295], [0.48, 10.216, 23.766], [8.206, 7.579, 16.17], [5.526, 8.752, 19.704], [8.668, 4.223, 18.996], [2.227, 0.041, 21.946], [0.478, 1.157, 22.24], [2.228, 3.82, 23.343], [9.452, 6.888, 17.749], [5.731, 7.819, 21.75], [0.49, 1.216, 20.208], [2.141, 2.07, 15.505], [0.916, 8.623, 17.134], [1.153, 6.726, 15.478], [4.009, 9.577, 14.896], [5.095, 6.836, 16.657], [6.998, 5.892, 16.874], [7.753, 9.034, 19.307], [6.359, 8.421, 16.328], [8.264, 7.173, 12.485], [3.782, 1.768, 13.28], [8.025, 2.681, 14.057], [9.373, 1.512, 11.976], [3.802, 3.822, 14.603], [5.05, 0.878, 12.026], [2.63, 7.808, 14.325], [0.222, 6.192, 19.905], [9.903, 10.047, 14.209]]}, "structure_after_r2SCAN": {"cell_angstrom": [10.5, 10.5, 29.0], "elements": "O O O O O O Si O O O O Si O Si O O O O O O Si Si O O O Si O O Si Si O O Si O O O Si Si O O O Si O Si O Si O O O O O Si Si Si O O Si Si O Si O Si O Si O O O Si O O O Si O O O Hf O O O Hf Hf Hf O O O Hf Hf O O O O O O O O O O O Hf O O Hf O Hf O Hf O O Hf Hf O O Hf O O Hf Hf Hf O O O O O Hf Hf Hf O O O O O O Hf O O O Hf Hf O O Hf Hf O O O O Sr O O In O O O Sr O Sr O Sr In In O In", "tags": "100011010110110101000100011010111101001101001011100110001101101100100010121122221211212212122221111112212112212121122112222121111212211211122212111111111111111111", "positions_angstrom": [[0.324, 5.002, 13.359], [0.661, 9.747, 8.204], [6.392, 0.08, 5.939], [7.056, 6.276, 7.828], [7.902, 10.403, 10.482], [6.627, 4.417, 9.729], [3.548, 4.322, 8.45], [6.606, 0.525, 13.25], [1.014, 5.761, 5.581], [1.732, 9.192, 10.607], [4.365, 6.791, 11.613], [2.032, 4.522, 5.88], [1.622, 7.4, 12.481], [6.491, 9.8, 9.89], [0.21, 8.219, 6.086], [8.702, 2.175, 9.5], [8.786, 9.761, 6.928], [3.593, 5.324, 9.695], [6.623, 9.384, 8.353], [3.448, 2.837, 9.098], [7.683, 5.137, 8.759], [5.095, 8.186, 11.947], [4.848, 4.446, 7.481], [6.923, 8.059, 6.003], [3.56, 4.6, 5.228], [10.283, 6.258, 9.594], [5.053, 4.2, 11.711], [0.083, 6.417, 7.992], [1.552, 10.279, 9.46], [8.781, 2.547, 7.953], [6.216, 8.434, 10.751], [2.694, 4.87, 12.225], [0.731, 8.37, 11.577], [4.124, 9.429, 12.152], [0.452, 0.403, 5.825], [0.936, 3.072, 11.78], [10.4, 6.648, 6.382], [6.131, 1.59, 6.506], [0.676, 5.242, 10.507], [9.091, 6.382, 14.673], [1.228, 3.154, 5.431], [1.096, 4.648, 11.974], [7.602, 1.926, 7.065], [0.953, 1.858, 6.392], [10.303, 7.612, 10.439], [5.069, 4.354, 5.874], [8.73, 5.832, 9.778], [5.956, 7.914, 13.287], [6.957, 2.391, 11.397], [2.431, 1.623, 7.001], [10.278, 2.245, 7.446], [0.513, 1.544, 11.687], [8.19, 1.442, 10.829], [3.51, 1.493, 8.193], [5.62, 2.829, 5.554], [5.017, 1.381, 7.659], [5.934, 2.06, 16.436], [6.638, 4.027, 11.316], [8.871, 6.285, 5.896], [3.934, 5.306, 11.274], [0.797, 1.039, 10.17], [7.275, 6.494, 6.237], [7.605, 4.744, 12.326], [0.029, 5.643, 14.876], [2.263, 4.556, 7.492], [8.531, 4.134, 7.821], [5.435, 0.469, 10.088], [10.399, 9.663, 6.758], [6.222, 5.468, 5.482], [3.064, 0.186, 9.003], [10.032, 9.064, 12.396], [7.186, 9.444, 6.818], [5.752, 10.432, 18.596], [3.907, 10.145, 23.624], [1.188, 0.686, 12.843], [9.311, 2.279, 19.508], [9.143, 2.499, 21.622], [7.403, 7.705, 23.578], [7.409, 10.148, 23.627], [5.654, 3.746, 23.206], [7.669, 0.038, 17.756], [7.406, 1.088, 22.102], [6.551, 0.572, 15.961], [7.502, 1.362, 19.932], [3.905, 2.452, 23.574], [2.6, 0.573, 14.321], [3.909, 6.333, 22.101], [9.156, -0.031, 21.813], [3.739, 1.166, 19.978], [3.904, 4.896, 23.632], [10.413, 4.511, 16.052], [2.149, 2.492, 21.621], [0.41, 4.892, 23.636], [9.151, 7.746, 21.621], [5.658, -0.03, 21.809], [7.014, 2.214, 17.656], [0.455, 8.992, 19.397], [9.815, 1.37, 15.159], [0.533, 1.828, 16.753], [9.037, 9.279, 16.748], [3.527, 9.007, 19.382], [5.659, 8.998, 23.199], [5.652, 2.496, 21.618], [5.446, 1.998, 19.211], [7.404, 4.897, 23.636], [10.249, 5.045, 18.178], [7.595, 6.478, 20.029], [0.4, 2.45, 23.577], [9.153, 3.747, 23.211], [6.802, 5.306, 18.678], [5.658, 5.217, 21.817], [5.304, 6.966, 18.606], [7.406, 6.336, 22.106], [0.466, 3.182, 18.297], [3.84, 6.352, 15.102], [2.16, 8.994, 23.199], [0.41, 6.33, 22.104], [6.099, 9.612, 14.525], [8.101, 8.858, 14.383], [2.165, 7.742, 21.614], [7.399, 2.454, 23.579], [3.913, 7.703, 23.572], [9.158, 5.22, 21.824], [2.068, 10.44, 19.519], [3.906, 1.084, 22.099], [9.346, 7.865, 19.568], [1.314, 9.487, 14.866], [5.49, 4.008, 19.158], [9.376, 1.131, 17.885], [0.415, 7.701, 23.571], [4.558, 2.088, 17.27], [2.158, 5.214, 21.814], [9.157, 8.999, 23.204], [1.602, 0.38, 17.613], [5.976, 3.082, 15.205], [0.408, 10.141, 23.63], [8.188, 7.575, 16.077], [5.46, 8.729, 19.585], [8.608, 4.201, 18.842], [2.154, -0.034, 21.81], [0.405, 1.082, 22.104], [2.156, 3.746, 23.207], [9.424, 6.874, 17.634], [5.659, 7.745, 21.614], [0.415, 1.167, 20.07], [2.097, 2.082, 15.453], [0.939, 8.55, 17.07], [1.134, 6.71, 15.371], [3.996, 9.588, 14.83], [5.075, 6.901, 16.548], [6.958, 5.907, 16.737], [7.689, 8.959, 19.125], [6.36, 8.484, 16.296], [8.228, 7.214, 12.411], [3.769, 1.795, 13.274], [8.044, 2.735, 14.026], [9.367, 1.529, 11.953], [3.749, 3.834, 14.637], [4.999, 0.902, 11.991], [2.606, 7.821, 14.236], [0.158, 6.143, 19.797], [9.854, 10.032, 14.22]]}, "run_times": ["melt and quench of 2 cells with the learned potential PET-MAD, 64 runs (162 atoms): 3,182 to 5,678 s each on 4 vCPUs (AMD EPYC, Intel Xeon).", "r²SCAN relaxation, 128 runs (162 atoms): 132 to 921 s each on 16 vCPUs (AMD EPYC, Intel Xeon).", "HSE06 single point, 4 runs (162 atoms): 503 to 770 s each on 16 vCPUs (AMD EPYC)."]}